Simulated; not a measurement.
{"formula": "CuAuAl2S4", "space_group": "I-42m", "property": "electric field gradients and quadrupole couplings", "method": {"name": "r²SCAN", "program": "dft", "known_error": "These runs use's own PAW data, which differ from the ground state's."}, "notes": ["The gradients are for atoms at rest. Vzz is the tensor's principal value of largest size. A coupling is the size of eQVzz/h, for the isotope's tabulated quadrupole moment Q (Stone, IAEA, INDC(NDS)-0833, 2021).", "Spin–orbit coupling is left out, which can move the gradients at and beside Au. In our tests it moved some heavy elements' by next to nothing, and Bi's in Bi₂Se₃ by over half.", "The remaining notes are on the crystal's structure and ground state.", "r²SCAN puts Cu's and Ag's filled d levels too high, so such a compound's gap is typically 0.6 to 1.1 eV too narrow, and can close."], "structure": {"cell": {"a": 5.324, "c": 11.023}, "sites": [["Cu", "2a", 0, 0, 0], ["Au", "2b", 0, 0, 0.5], ["Al", "4d", 0, 0.5, 0.25], ["S", "8i", 0.234, 0.234, 0.1338]], "relaxed_in": "r²SCAN", "starting_structure": "a calculated one from the Alexandria database"}, "values": {"sites": {"Cu": {"Vzz_1e21_V_per_m2": -2.93, "asymmetry": 0.0, "isotope": "63Cu", "quadrupole_coupling_size_MHz": 15.6, "highest_NQR_line_MHz": 7.8}, "Au": {"Vzz_1e21_V_per_m2": -6.65, "asymmetry": 0.0, "Vzz_axis": "along c", "isotope": "197Au", "quadrupole_coupling_size_MHz": 88.0, "highest_NQR_line_MHz": 44.0}, "Al": {"Vzz_1e21_V_per_m2": 1.04, "asymmetry": 0.0, "isotope": "27Al", "quadrupole_coupling_size_MHz": 3.69, "highest_NQR_line_MHz": 1.11}, "S": {"Vzz_1e21_V_per_m2": -4.86, "asymmetry": 0.6, "isotope": "33S", "quadrupole_coupling_size_MHz": 8.15, "highest_NQR_line_MHz": 4.32}}}, "ground_state": {"method": "r²SCAN", "program": "dft", "energy_above_hull_meV_per_atom": 99, "magnetic_order": "none"}, "notes_on_the_results": {"notes": ["By Löwdin's projections in the DFT code, Au's d orbitals hold 9.80 electrons, and dxy + dx²−y² − (dxz + dyz)/2 − dz² is −0.01, with z along the axis of Vzz. These counts move charge from anions to cations, so they compare only between sites with like neighbours, and to about 0.03 electron. A positive imbalance makes Vzz more positive, but uneven p orbitals, which aren't counted, often outweigh it.", "The gradient at Au is less sure than the known error says. Those of linear gold(I) were 11 to 38% too small, and those of square-planar gold(III) up to 1.9 mm/s off, most of all where the measured one is near zero."]}, "run_times": {"this_property": ["r²SCAN single point with electric field gradients (8 atoms, 245 k-points): 28 s on 4 vCPUs (Intel Xeon).", "r²SCAN single point (8 atoms, 245 k-points): 11 s on 4 vCPUs (AMD EPYC).", "Together these used 2.6 vCPU-minutes."]}}